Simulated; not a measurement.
{"formula": "Mg2CoN2", "space_group": "C2/m", "property": "band gap and magnetic moments under pressure", "method": {"name": "r²SCAN, from cells of slightly less and more volume with the shape and atoms relaxed, at 0 K", "program": "dft", "known_error": "In our tests of r²SCAN on nine mostly stiff crystals without moments, the gap's dE/d ln V was on average 1.0 eV from the measured one and its dE/dP 7 meV per GPa, though a soft crystal's error per GPa can be many times that, and those tests say nothing of a magnet's slopes."}, "notes": ["The remaining notes are on the crystal's structure and ground state.", "r²SCAN can choose the wrong magnetic order, or give one to a crystal that really has none.", "r²SCAN puts the magnetic metals Cr, Fe and Co too low in energy beside many of their compounds, so this crystal's energy above the hull may be too high."], "caution": "Some of these results are doubtful; see the notes after them.", "values": {"gap_slope_with_pressure_meV_per_GPa": null, "gap_slope_with_log_volume_eV": null, "least_direct_gap_slope_with_log_volume_eV": null, "log_moment_slope_with_log_volume": 0.15, "hydrostatic_bulk_modulus_GPa": 92.0}, "structure": {"cell": {"a": 10.146, "b": 4.225, "c": 6.32, "beta": 119.68}, "sites": [["Mg", "4i", 0.0335, 0, 0.2444], ["Mg", "4i", 0.3275, 0, 0.9247], ["Co", "4i", 0.3648, 0, 0.3866], ["N", "4i", 0.1821, 0, 0.1037], ["N", "4i", 0.4735, 0, 0.7142]], "relaxed_in": "r²SCAN", "starting_structure": "a calculated one from the Materials Project"}, "ground_state": {"method": "r²SCAN", "program": "dft", "energy_above_hull_meV_per_atom": 59, "band_gap_eV": 1.22, "magnetic_order": "antiferromagnetic"}, "notes_on_the_results": {"notes": ["With 2% less and more volume (steps of 0.02 in ln V), and the shape and atoms relaxed, in the same magnetic order, the pressure changes by +2.05 and −1.63 GPa, which is a bulk modulus of 92.0 GPa. Each 1% of volume changes a by 0.55%, b by 0.03% and c by 0.65%, and the angles too.", "The r²SCAN gap changes by −50 meV when squeezed and by +6 meV when stretched. Those make no single slope. The squeezed side alone gives a dE/d ln V of 2.50 eV and the stretched side 0.29, and neither counts as a result.", "The least direct gap changes by −86 meV when squeezed and by +18 meV when stretched. Those make no single slope. The squeezed side alone gives a dE/d ln V of 4.29 eV and the stretched side 0.88, and neither counts as a result.", "The integral of the spin density's size, which is 0.50 μB per atom, changes by −0.40% when squeezed and by +0.20% when stretched, so d ln m/d ln V is 0.15.", "The remaining notes are on the crystal's structure and ground state.", "Another structure of this formula, one built by analogy with a form of Ca₂CoN₂, in space group Cmme, lies 25 meV per atom below the crystal.", "Without a U, the gap in r²SCAN of a compound with moments on an open d shell can be several times too narrow."]}, "run_times": {"this_property": ["r²SCAN relaxation in a fixed cell, 9 runs (20 atoms, 180 k-points, spin-polarised): from 8 s (1 step) to 40 s (5 steps) on 16 vCPUs, summing to 3.7 min.", "r²SCAN single point with band energies, 3 runs (20 atoms, 180 k-points, spin-polarised): from 9 s (bands at 53 k-points) to 26 s (bands at 62 k-points) on 16 vCPUs, summing to 52 s.", "Together these used 74 vCPU-minutes."]}}